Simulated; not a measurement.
{"formula": "C20H16CoN6O10", "space_group": "P-1", "property": "magnetic ground state among collinear orders", "method": {"name": "r²SCAN+rVV10", "program": "dft", "known_error": "On insulators without a U in our tests, it told rightly whether a magnet has a net moment or is an antiferromagnet in 124 of 135, missed measured ordered moments by 0.4 μB on average, and gave an order to 9 of 22 that really have none. Its competing phases and elements may have used any of our builds. Put on one zero, their energies agreed within 0.13 meV per atom in nine of ten, but about one magnetic run in fifty ended in another state."}, "notes": ["The moments are spins alone, and a site's is that within a sphere whose radius is about 0.4 of its atom's shortest bond.", "A label such as O1 counts that element's sites, in the structure's order.", "Without a U, the gap in r²SCAN+rVV10 of a compound with moments on an open d shell can be several times too narrow."], "caution": "Some of these results are doubtful; see the notes after them.", "values": {"magnetic_order": "ferromagnetic", "kind_of_order_is_decided_in_this_method": false, "net_moment_μB_per_formula_unit": 3.0, "magnetisation_T": 0.071, "site_moments_μB": {"Co": 2.58, "O1": 0.03}, "list_of_orders": [{"order": "spins opposed in all of the Co–Co pairs at 6.74 Å, all at 8.35 Å and all at 9.23 Å", "energy_meV_per_magnetic_atom": -0.1}, {"order": "spins opposed in all of the Co–Co pairs at 6.74 Å, none at 8.35 Å and all at 9.23 Å", "energy_meV_per_magnetic_atom": -0.1}, {"order": "spins opposed in all of the Co–Co pairs at 6.74 Å, all at 8.35 Å and none at 9.23 Å", "energy_meV_per_magnetic_atom": -0.1}, {"order": "spins opposed in all of the Co–Co pairs at 6.74 Å, none at 8.35 Å and none at 9.23 Å", "energy_meV_per_magnetic_atom": -0.1}, {"order": "parallel spins", "energy_meV_per_magnetic_atom": 0}]}, "structure": {"cell": {"a": 6.735, "b": 8.349, "c": 9.227, "alpha": 83.38, "beta": 85.76, "gamma": 71.95}, "sites": [["Co", "1a", 0, 0, 0], ["C", "2i", 0.1707, 0.6353, 0.0169], ["C", "2i", 0.1802, 0.3123, 0.537], ["C", "2i", 0.191, 0.2945, 0.3887], ["C", "2i", 0.2032, 0.1713, 0.6369], ["C", "2i", 0.2303, 0.0157, 0.5844], ["C", "2i", 0.237, 0.6864, 0.8698], ["C", "2i", 0.2401, 0.0088, 0.4332], ["C", "2i", 0.2501, 0.8639, 0.6833], ["C", "2i", 0.3443, 0.5914, 0.7594], ["C", "2i", 0.4653, 0.4101, 0.7574], ["O", "2i", 0.0637, 0.7459, 0.0933], ["O", "2i", 0.2227, 0.4753, 0.0634], ["O", "2i", 0.2687, 0.0107, 0.0782], ["O", "2i", 0.4474, 0.3131, 0.8721], ["O", "2i", 0.4221, 0.6332, 0.3526], ["N", "2i", 0.1813, 0.8552, 0.8226], ["N", "2i", 0.2234, 0.1443, 0.3377], ["N", "2i", 0.3469, 0.7062, 0.6428], ["H", "2i", 0.158, 0.4357, 0.5728], ["H", "2i", 0.1778, 0.4016, 0.3075], ["H", "2i", 0.2014, 0.1812, 0.7527], ["H", "2i", 0.2624, 0.8903, 0.3867], ["H", "2i", 0.254, 0.0744, 0.1657], ["H", "2i", 0.3163, 0.4005, 0.983], ["H", "2i", 0.378, 0.9021, 0.0971], ["H", "2i", 0.4082, 0.6741, 0.5409]], "relaxed_in": "r²SCAN+rVV10", "starting_structure": "a measured one from the Crystallography Open Database"}, "ground_state": {"method": "r²SCAN+rVV10", "program": "dft", "energy_above_hull_meV_per_atom": 165}, "notes_on_the_results": {"notes": ["By their coarse meshes of k-points, the list's energies can be several meV off.", "The lowest orders that were compared lie within 1 meV per magnetic atom of each other, so in this method the crystal would order only below about 10 K, if at all, unless other pairs of spins couple more strongly.", "Its volume ends 8% smaller than in the measured structure from which it began. The calculation leaves out thermal and zero-point expansion.", "The magnetic order is undecided, since the lowest states are too close to rank with confidence. One of them has opposed spins and no net moment, and the values are for another.", "No state is clearly lower than this one, of those found from 13 collinear starts. The list's distances and energies, per Co, are from rougher runs with fewer k-points, on the structure relaxed from parallel spins. With the full k-points, and relaxed only where that promised a gain, the best other state lies 0.1 meV per Co lower. That is so slight that parallel spins are shown by convention. The list leaves out further states, from 0.0 up.", "Other spin states of Co were relaxed from the one that is given, of a net 3 μB per Co, with any net moment held. They kept its symmetry, so another distortion could lower them. The state of 1 μB lies 535 meV per Co higher."]}}